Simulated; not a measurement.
{"formula": "Pd2ZnSi2", "space_group": "C2/m", "property": "electric field gradients and quadrupole couplings", "method": {"name": "r²SCAN", "program": "our DFT code", "known_error": "In our tests on 74 crystals, 83 quadrupole couplings of various elements lay typically 10% from the measured ones, and within 25% four times in five, though small ones can be far off."}, "notes": ["The gradients are for atoms at rest. Vzz is the tensor's principal value of largest size. A coupling is the size of eQVzz/h, for the isotope's tabulated quadrupole moment Q (Stone, IAEA, INDC(NDS)-0833, 2021).", "The gradient at Pd is what is left of large parts that cancel. In our repeats of gradients over 0.3 × 10²¹ V/m² that passed our other checks, our DFT code's and VASP's sizes differed by over a quarter at 3 of 36 sites of Pd and 12 of 55 of Pt."], "caution": "Some of these results are doubtful; see the notes after them.", "structure": {"cell": {"a": 5.504, "b": 6.927, "c": 4.39, "beta": 107.18}, "sites": [["Pd", "4g", 0, 0.201, 0], ["Zn", "2c", 0, 0, 0.5], ["Si", "4i", 0.3809, 0, 0.2192]], "relaxed_in": "r²SCAN", "starting_structure": "a calculated one from the Alexandria database"}, "values": {"sites": {"Pd": {"Vzz_1e21_V_per_m2": 5.67, "asymmetry": 0.45, "isotope": "105Pd", "quadrupole_coupling_size_MHz": 90.6, "highest_NQR_line_MHz": 26.2}, "Zn": {"Vzz_1e21_V_per_m2": -10.0, "asymmetry": 0.32, "Vzz_axis": "at 34° to its shortest bond (to Pd)", "isotope": "67Zn", "quadrupole_coupling_size_MHz": 29.6, "highest_NQR_line_MHz": 8.72}, "Si": {"Vzz_1e21_V_per_m2": 2.29, "asymmetry": 0.52}}}, "ground_state": {"method": "r²SCAN", "program": "our DFT code", "energy_above_hull_meV_per_atom": 87, "magnetic_order": "none"}, "notes_on_the_results": {"notes": ["At Pd and Si, a coarser mesh of k-points may change the gradient by up to a quarter, or by 0.04 × 10²¹ V/m² where it is small."]}, "run_times": {"this_property": ["Our DFT code, r²SCAN single point with electric field gradients, 2 runs (5 atoms): 14 s (2,304 k-points) and 23 s (5,120 k-points) on 16 vCPUs."]}}